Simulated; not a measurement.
{"formula": "In2O3", "space_group": "R-3c", "property": "point defect", "of": {"defect": "C on O's site"}, "method": {"name": "r²SCAN supercell at one k-point, searched from several starting structures in PBEsol, relaxed in VASP, given its energies by single points in our DFT code, corrected for its size, and set against HSE06's band edges", "program": "VASP 6.6.1 for the supercells' structures, with our DFT code for their energies, our DFT code for the band edges and the permittivity, and pydefect 0.10.1 for the correction", "known_error": "Twenty-four acceptors' levels were 0.26 eV from measured ones on average, and mostly too deep; formation energies were 0.5 eV off for Schottky and Frenkel pairs, nearly all in halides, and a like calculation of neutral oxygen vacancies was 0.8 eV off. All those tests but the oxygen vacancies' had VASP's energies for the supercells, and not our DFT code's. The cells weren't relaxed again in our DFT code, which would usually change the energies only slightly. A capture's relaxation and emission peak are more sensitive to that."}, "notes": ["Charges from +4 to −2 were calculated, in a supercell of 60 atoms whose images lie 9.7 Å apart. There, at one mean-value k-point, away from Γ, VASP relaxed 21 defect structures with PBEsol, and then, with r²SCAN, the best at each charge that the defect held. A relaxation stops, often at its first step in the second functional, once it is predicted to gain under 4 meV more in the first or 8 meV in the second, and that gain is counted. One that runs out of steps may have up to 50 meV left. The size correction (after Kumagai and Oba) uses a static permittivity of 11.1 to 14.0 by axis.", "The remaining notes are on the crystal's structure and ground state.", "The measured crystal that matches it was made under high pressure, and may be only metastable at normal pressure.", "A real form can lie above another if it is made at high pressure or temperature. DFT can also misrank two forms, as r²SCAN puts rutile above anatase, and hcp Co above bcc.", "The gap of an oxide of Zn, Cd, In or tetravalent Sn in r²SCAN is often half the real one."], "caution": "Some of these results are doubtful; see the notes after them.", "structure": {"cell": {"a": 5.508, "c": 14.561}, "sites": [["In", "12c", 0, 0, 0.143], ["O", "18e", 0.2966, 0, 0.25]], "relaxed_in": "r²SCAN", "starting_structure": "a measured one from the Crystallography Open Database"}, "values": {"host_band_gap_eV": 2.74, "stable_charges": null, "transition_levels": [{"charges": "+4/+3", "above_valence_band_eV": null, "below_conduction_band_eV": null}, {"charges": "+3/+2", "above_valence_band_eV": 2.57, "below_conduction_band_eV": 0.17}, {"charges": "+2/-1", "above_valence_band_eV": 2.6, "below_conduction_band_eV": 0.14}], "formation_energy_with_fermi_level_at_valence_band_top_eV": {"+4": -4.84, "+3": null, "+2": -0.21, "0": 5.0, "-1": 7.58, "-2": 11.19}, "formation_energy_with_fermi_level_in_mid_gap_eV": null, "growth_for_these_energies": {"favours_the_defect": "most", "chemical_potentials_from_elements_at_0_K_eV": {"C": 0.0, "O": -2.96}, "in_equilibrium_with": ["elemental C", "solid InO from Alexandria"]}, "unpaired_electrons": {"+4": 0, "+3": null, "+2": 0, "-1": 1}}, "ground_state": {"method": "r²SCAN", "program": "our DFT code", "energy_above_hull_meV_per_atom": 21, "magnetic_order": "none"}, "notes_on_the_results": {"notes": ["Aligned by the mean electrostatic potential, HSE06's valence-band top lies 0.75 eV below r²SCAN's, and its conduction-band bottom 0.17 eV above r²SCAN's, whose gap is 1.81 eV with the supercell's settings. Unless it is said below, a deep level stays put while those edges move, so its depth changes by that edge's shift.", "The formation energies and levels are from single points in our DFT code with r²SCAN, at the same k-point, on the structures that VASP relaxed: the perfect cell's and the defect's at charges of +4, +3, +2, +1, 0, −1 and −2. The elements' energies are our DFT code's too, as the chemical potentials are. The structures, the spins, the orbitals that decide which states count and the relaxation that follows a capture are VASP's. So are r²SCAN's own gap and band edges above, and the energy by which the perfect crystal traps a carrier, which therefore compares only roughly with the energies here.", "The level (+2/−1) takes more than one electron at once, but there the charge +1 lies 0.07 eV higher by a hydrogen-like estimate and 0 lies 0.02 eV higher, so near that a negative U isn't shown.", "At a charge of −1, with one unpaired electron and 61% of the atoms' spin on one C, it has 4 In at 2.12 to 2.26 Å, where O had 4 In at 2.13 to 2.26 Å. At a charge of +2, it has 2 O at 1.45 Å and 2 In at 2.21 to 2.25 Å, where O had 4 In at 2.13 to 2.26 Å (of which 2 In are now 2.70 to 3.73 Å away), and lies 1.4 Å off the site, and one O atom has moved 1.0 Å towards the defect's site. At a charge of +3, with one unpaired electron and 38% of the atoms' spin on one C, it has 2 O at 1.38 Å and 1 In at 2.33 Å, where O had 4 In at 2.13 to 2.26 Å (of which 3 In are now 2.33 to 3.84 Å away), and lies 1.5 Å off the site, and one O atom has moved 1.0 Å towards the defect's site. At a charge of +4, it has 2 O at 1.30 Å, where O had 4 In at 2.13 to 2.26 Å (of which 4 In are now 2.43 to 3.98 Å away), and lies 1.6 Å off the site, and one O atom has moved 1.0 Å towards the defect's site.", "O₂ is taken as no richer than at 1000 K and 1 bar, and all else is at 0 K. With the Fermi level near enough to the valence-band top its energy is below zero, so it would form until it had pushed the Fermi level back.", "The size correction reaches 2.6 eV, so the energy at a charge of +4 is less sure. No charge more positive than +4 was calculated, though it may reach one, so a level may be missing, and the formation energy too high. Only the nearest neighbours are listed, so longer bonds may be left out. HSE06 often makes so wide a gap too narrow, by a few tenths of an eV or, in the widest, by over 2 eV, so levels may lie further from one edge or both than is given, and one just inside the true gap may be missed. The edges' error also passes into the formation energies of charged states, and of those with a shallow or localised carrier.", "With two or more holes, this defect may have a lower structure than the search found, since the atoms around it can then bond or move in more ways than were tried. So the values that this is likeliest to change aren't given, and the others are for the structures that were found.", "At some charges this defect may be lower with a carrier that traps itself beside it, since such a trap wasn't sought at every charge. So the values that this is likeliest to change aren't given, and the others are for the structures that were found.", "The remaining notes are on the crystal's structure and ground state.", "The crystal lies 21 meV per atom above another structure of this formula, a measured one (COD 2310009) in space group Ia-3."]}, "run_times": {"this_property": ["Our DFT code, r²SCAN single point, 9 runs: from 6 s (10 atoms, 4×4×4 k-mesh) to 25 s (60 atoms, 1 k-point, spin-polarised, charged cell) on 4 vCPUs (Intel Xeon), summing to 2.6 min.", "Our DFT code, HSE06 single point with band energies, 2 runs (10 atoms, 4×4×4 k-mesh, bands at 1 k-point): 9 to 13 s each on 16 vCPUs (AMD EPYC).", "Our DFT code, r²SCAN single point with band energies (10 atoms, 196 k-points, bands at 4 k-points): 11 s on 4 vCPUs (Intel Xeon).", "Our DFT code, r²SCAN DFPT Γ-point phonons, permittivity and Born charges with their ground state (10 atoms, 5×5×5 k-mesh, further k-points of its own for the field's response): 52 s on 4 vCPUs (Intel Xeon 6975P-C).", "pydefect, finite-size charge corrections, 24 runs: 2 s each on 4 vCPUs, summing to 48 s.", "Its runs, timed or not, include those on the perfect crystal, and any on an element, but not those behind its hull of competing phases."]}}